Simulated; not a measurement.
{"step": "OC(O)CC(O)O* → OC(O)CCO* + O*", "face": "Ir(100)", "about": "Part of a network of reactions for the thermal atomic layer deposition of Ir on itself. The slab was cut from the crystal at rev-vdW-DF2's lattice (a = 3.859 Å), and is 7.7 Å thick, with its lowest 60% of atoms held. In rev-vdW-DF2 its surface energy is 22% above that of the lowest face that was tried, (111). In rev-vdW-DF2's tests of this slab with Cl, CO and an adatom, a finer k-mesh than the energies' moved an energy of adsorption by up to 0.009 eV (0.5%), a wider cell (where the site was the same) by 0.02 eV (0.9%), and more held layers by 0.06 eV (3.3%), where the percentages are of those energies' mean size. This face is as it was cut. A real clean Ir(100) takes on a denser, nearly hexagonal top layer, which many adsorbates undo, and which wasn't calculated.", "method": "Plane-wave PAW DFT in our DFT code. rev-vdW-DF2 made the structures and vibrations, from starts that learned potentials proposed, and r²SCAN+rVV10, optB88-vdW and RPBE are single points on those structures. optB88-vdW is close kin to rev-vdW-DF2, so their agreement shows little, and RPBE has no dispersion, so it binds large fragments too weakly. A star marks what is adsorbed. Each fragment is alone in its cell on a clean face, where a film that grows is crowded and rough. Energies are electronic, with no zero-point energy unless they say so. The slab is Ir80, with its lowest 48 atoms held, in a cell of 1.19 nm² by 25 Å, with a dipole correction. Its k-mesh is 2×2 shifted for structures and 3×3 shifted for energies, which are extrapolated from a Gaussian smearing of 0.2 eV. Each energy had a search for lower electronic states. rev-vdW-DF2's also tested for a magnet, and the other methods have spin only where it found one. Wavenumbers are with the slab held still, so by the reduced mass the stretch of a bond to one of its atoms is too low, by up to about half where that atom is much the lighter. Reactants and products are each at their lowest found, and apart, from runs that aren't among those timed here. Atoms count as bonded within 1.22 times the sum of their covalent radii plus 0.1 Å, and hollows of different stacking aren't told apart.", "search": "The learned potential PET-MAD began 18 scans and 40 guesses with the bonds half made, and refined the lowest, which it also tried at 24 other places. Another learned potential climbed from 32 copies of the lowest tops. DFT tried 2 of the lowest paths, and a lower one may exist. Moves between sites and conformers are taken to be faster than the step. One calculator jumped between all these structures, which is the likely cause of any warning on its trajectory's energy.", "known_errors": ["Against 15 barriers of small molecules on Ru, Rh, Ir and NiAl, derived from measurements (three are those of functionals that match molecular beams, one of them RPBE), the mean absolute error was 0.41 eV (46% of the mean size) in rev-vdW-DF2, 0.50 (55%) in r²SCAN+rVV10, 0.35 (39%) in optB88-vdW and 0.16 (18%) in RPBE. On average rev-vdW-DF2 put the 7 from the gas 0.56 eV (77%) too low, the 5 splittings on the surface 0.29 eV (31%) too low and the 3 recombinations 0.28 eV (22%) too high. In rev-vdW-DF2, 29 differences between them of over 0.2 eV (0.87 on average) were 58% off, and 86% had the right sign. So rev-vdW-DF2 missed our pass mark (0.2 eV and 25%, with differences under 50% off and 85% right in sign). RPBE met it. Trends between faces are barely tested. No measured case had a halogen, a precursor or a large ligand, or was on Mo or a silicide.", "No measured case had B, Si, P, a bare cluster or a C–C scission, and the error in an energy of formation grows with each atom.", "A random 162 steps were searched again on PET-MAD alone, about three times as hard and from another seed. In rev-vdW-DF2 its top was over 0.1 eV lower (about 14% of a typical barrier) in 24, and that much higher in 11. Only 10 of the lower ones were converged saddles that lead to the products, and those were at most 0.5 eV lower.", "As a test of the program alone, VASP made r²SCAN+rVV10 single points on the same structures for 1099 steps of smaller fragments without spin. Its barriers differed from our DFT code's by a mean 0.004 eV (0.6% of their mean size), and by at most 0.03."], "outcome": "The top is a saddle that was converged on DFT's forces, with a negative curvature along its mode. DFT relaxations from its two sides gave the structures before and after it. Those could stop at 0.05 eV/Å, so either may be a shelf and no true minimum.", "top_above_the_reactants_eV": {"rev-vdW-DF2": 0.77, "r²SCAN+rVV10": 0.79, "optB88-vdW": 0.73, "RPBE": 0.74, "range": "0.06 eV, 8% of their mean size (0.06 eV without RPBE)"}, "reaction_energy_eV": {"rev-vdW-DF2": 0.38, "r²SCAN+rVV10": 0.4, "optB88-vdW": 0.33, "RPBE": 0.27, "range": "0.13 eV, 38% of their mean size (0.07 eV without RPBE)", "signs": "agree"}, "rates": {"about": "By transition-state theory, at kT/h over the highest in free energy of the top and the two sides, with no tunnelling, diffusion or count of equivalent paths. Where two fragments meet, a constant is per site, and is to be multiplied by both coverages. The adsorbate's atoms vibrate harmonically on a rigid slab, with imaginary modes and those under 50 cm⁻¹ raised to that, which understates the entropy of what is loosely bound.", "°C": [200, 300, 400], "forward": {"rev-vdW-DF2_zero_point_change_to_the_top_eV": -0.06, "rev-vdW-DF2_prefactor_over_the_top_at_300_°C_per_s": "3.9e+13", "log10_rate_constant_per_s": {"rev-vdW-DF2": [5.9, 7.3, 8.3], "r²SCAN+rVV10": [5.7, 7.2, 8.2], "optB88-vdW": [6.3, 7.7, 8.6], "RPBE": [6.3, 7.6, 8.6], "range": [0.6, 0.5, 0.4], "range_without_RPBE": [0.6, 0.5, 0.4]}}, "backward": {"rev-vdW-DF2_zero_point_change_to_the_top_eV": -0.03, "rev-vdW-DF2_prefactor_over_the_top_at_300_°C_per_s": "5.6e+12", "log10_rate_constant_per_s": {"rev-vdW-DF2": [8.9, 9.6, 10.1], "r²SCAN+rVV10": [8.9, 9.6, 10.1], "optB88-vdW": [8.8, 9.5, 10.0], "RPBE": [8.1, 8.9, 9.5], "range": [0.8, 0.7, 0.6], "range_without_RPBE": [0.1, 0.1, 0.1]}}}, "in_rev-vdW-DF2": {"apart": {"OC(O)CC(O)O*": "O to 2 Ir (×2); C to 2 Ir", "O*": "O to 2 Ir", "OC(O)CCO*": "C to 2 Ir; O to 2 Ir"}, "along_the_path": {"before": {"eV_against_the_top_on_the_structures_mesh": -0.77, "parting_C5–O7_Å": 1.44, "bonded": "O to 2 Ir (×2); C to 2 Ir"}, "top": {"eV_against_the_top_on_the_structures_mesh": 0.0, "parting_C5–O7_Å": 3.32, "bonded": "O to 2 Ir (×2); C to 2 Ir"}, "after": {"eV_against_the_top_on_the_structures_mesh": -0.44, "parting_C5–O7_Å": 4.68, "bonded": "O to 2 Ir (×2); C to 2 Ir"}}, "at_the_top": {"bonds_to_the_slab_Å": {"O1–Ir(s)": [2.13, 2.14], "C4–Ir(s)": [2.13, 2.13], "O7–Ir(s)": [2.1, 2.1]}, "own_bonds_Å": {"O1–C2": 1.38, "C2–O3": 1.2, "C2–C4": 1.51, "C4–C5": 1.37, "C5–O6": 1.15}, "bader_charge_e": -1.4, "bader_charges_e": {"O1": -0.97, "C2": 1.54, "O3": -1.08, "C4": -0.09, "C5": 1.0, "O6": -1.02, "O7": -0.79}, "work_function_eV": {"clean": 5.81, "with_it": 6.05}, "d_band_centre_of_the_bonded_atoms_when_clean_eV": -2.02, "largest_move_of_a_slab_atom_Å": 0.09, "wavenumbers_cm-1": "48 56 65 116 150 160 246 275 278 342 408 426 506 520 692 717 876 963 1136 1718 2102", "structure_Å": "O1 0.00 0.00 1.62; C2 -0.01 1.12 2.42; O3 -0.02 1.04 3.62; C4 0.00 2.43 1.65; C5 0.01 3.52 2.48; O6 0.01 4.39 3.24; O7 -0.01 6.56 1.15; Ir(s) 1.44 -0.07 0.05; Ir(s) -1.44 -0.07 0.05; Ir(s) 1.40 2.68 0.07; Ir(s) -1.40 2.68 0.07; Ir(s) 1.37 5.43 0.03; Ir(s) -1.37 5.43 0.03"}}, "doubts": ["Some of these results are doubtful; see the notes after them."], "notes_on_the_results": {"doubts": ["On a rigid slab the saddle has no imaginary mode, so its lowest one is left out of the rates."]}, "run_times": ["a search for a fragment's poses with the learned potential PET-MAD (87 atoms): 764 s on 16 vCPUs (Intel Xeon).", "a search for a step's saddles with the learned potential PET-MAD (87 atoms): 830 s on 16 vCPUs (Intel Xeon).", "rev-vdW-DF2 search for a saddle and its ends in our DFT code, with the learned potential PET-MAD choosing the steps (87 atoms): 3,125 s on 16 vCPUs (AMD EPYC).", "rev-vdW-DF2 relaxation of a slab in our DFT code (80 atoms): 58 s on 16 vCPUs (Intel Xeon).", "rev-vdW-DF2 single point on a slab in our DFT code, with a search for lower electronic states, 3 runs (80 to 87 atoms): 29 to 710 s each on 16 vCPUs (AMD EPYC, Intel Xeon).", "r²SCAN+rVV10 single point on a slab in our DFT code, with a search for lower electronic states, 2 runs (80 to 87 atoms): 193 to 826 s each on 16 vCPUs (AMD EPYC, Intel Xeon).", "optB88-vdW single point on a slab in our DFT code, with a search for lower electronic states, 2 runs (80 to 87 atoms): 49 to 282 s each on 16 vCPUs (AMD EPYC, Intel Xeon).", "RPBE single point on a slab in our DFT code, with a search for lower electronic states, 2 runs (80 to 87 atoms): 55 to 56 s each on 16 vCPUs (AMD EPYC).", "searches for saddles and their ends with a learned potential, and not DFT (87 atoms): 19 s on one shared H100.", "rev-vdW-DF2 force constants of an adsorbate by finite differences in our DFT code, 2 runs (87 atoms): 529 to 1,131 s each on 16 vCPUs (Intel Xeon)."]}